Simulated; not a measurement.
{"formula": "Rh", "space_group": "Fm-3m", "property": "sound speeds, the Debye temperature, and rough estimates of the thermal conductivity", "method": {"name": "Christoffel's equation for sound, starting from the crystal as relaxed in revPBE+D3", "program": "dft", "run_in": "revPBE+D3", "by_quantity": ["Debye temperature, longitudinal speed of sound, transverse speed of sound: revPBE+D3, from the elastic constants"], "in_general": "The elastic constants, from strained cells in the ground state's own method, give the speeds and the Debye temperature. Cahill's model gives the conductivity of a glass, and Slack's formula a rough one for the crystal, with no scattering calculated and the anharmonicity guessed from Poisson's ratio. In our test on 51 measured crystals, with r²SCAN's elastic constants, Slack's was typically off by a factor of 2.6, either way. The ground state's own program gives the stresses. Our own scripts fit the elastic constants to them, and apply the published formulas."}, "values": {"longitudinal_sound_speed_of_a_polycrystal_in_km/s": 6.45, "shear_sound_speed_of_a_polycrystal_in_km/s": 3.74, "Debye_mean_of_the_sound_speeds_in_km/s": 4.13, "highest_sound_speed_in_any_direction_in_km/s": 6.78, "lowest_sound_speed_in_any_direction_in_km/s": 3.21, "acoustic_impedance_of_a_polycrystal_in_MRayl": 82.0, "Debye_temperature_from_the_elastic_constants_in_K": 517, "least_lattice_thermal_conductivity_at_300_K_by_Cahill's_model_in_W/(m_K)": 1.15, "lattice_thermal_conductivity_at_300_K_by_Slack's_formula_in_W/(m_K)": null}, "structure": {"cell": {"a": 3.776}, "sites": [["Rh", "4a", 0, 0, 0]], "relaxed_in": "revPBE+D3", "starting_structure": "a measured one from the Crystallography Open Database"}, "notes_on_the_results": {"notes": ["Sound, from the elastic constants by the DFT code's revPBE+D3: in a polycrystal 6.45 km/s lengthwise and 3.74 in shear, from a bulk modulus of 292 GPa, a shear modulus of 178 GPa and a density of 12.70 g/cm³. Its acoustic impedance is 82.0 MRayl.", "The three waves' speeds in km/s are 6.06, 4.14 and 4.14 along a. Over all directions they range from 3.21 to 6.78.", "Debye temperature: 517 K, from a mean speed of 4.13 km/s, which is over the single crystal's directions and weights the slowest waves most.", "Cahill's model gives 1.15 W/(m K) at 300 K for the conductivity that its lattice would have as a glass, which is roughly the least that it could have.", "In revPBE+D3 it is a metal, whose electrons carry and scatter heat, so Slack's estimate is left out."]}, "run_times": {"this_calculation": ["revPBE+D3 relaxation in a fixed cell for the elastic constants, 2 runs (1 atom, 30×30×30 k-mesh, 1 step): 8 s each on 4 vCPUs (AMD EPYC)."]}}